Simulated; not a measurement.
{"formula": "AgSnTeS4", "space_group": "Imma", "property": "orbital make-up of the electronic states", "method": {"name": "r²SCAN, with Löwdin's projections of the states", "program": "our DFT code", "known_error": "In our tests on 61 crystals, our DFT code and VASP agreed within 0.05 eV on a centre and 1 point on a share nine times in ten, but another choice of orbitals often changes a share by 10 to 60% of itself, and typically moves a centre by 0.1 eV, or by 0.3 for an early metal's d and 0.7 for a metal's p."}, "notes": ["Our DFT code projects the states on free atoms' orbitals, made orthogonal by Löwdin's method, and our own script averages over energy, so counts and shares are approximate.", "A shell's centre is the mean energy of the middle 80% of its filled states, over all its element's atoms, and its marks are the means around their 10% and 90% points. Its count includes its share of the bonds, so a formally empty shell has one too.", "Energies are from the Fermi level, and states are counted down to −12 eV, or −17 for Sn 5s, Sn 5p, Te 5s, Te 5p and S 3p. A shell may have gaps between its marks, so its centre is a mean and needn't be a level. Weight in a distant band can pull a mark far out, and the centre too.", "Densities of states are of both spins, and are converged to about 5%, except beside narrow peaks and in dips. Those at the Fermi level are averaged over about 0.1 eV, so beside a steep edge they take in its tail.", "The rest of the states lies in shells that aren't named, such as most elements' outer s, or in no orbital, as between the atoms. Most metals' empty p shells aren't projected on, so their neighbours' counts and shares take in part of that weight.", "These states are calculated without spin–orbit coupling, which would split Sn 5p and Te 5p."], "structure": {"cell": {"a": 7.682, "b": 8.266, "c": 10.599}, "sites": [["Ag", "4e", 0, 0.25, 0.6415], ["Sn", "4c", 0.25, 0.25, 0.25], ["Te", "4a", 0, 0, 0], ["S", "8h", 0, 0.0252, 0.2516], ["S", "8i", 0.232, 0.25, -0.0017]], "relaxed_in": "r²SCAN", "starting_structure": "a calculated one from the Alexandria database"}, "values": {"filled_shells": {"Ag 4d": {"electrons_per_atom": 9.8, "centre_eV": -4.25, "lower_mark_eV": -5.4, "upper_mark_eV": -2.4}, "Sn 5s": {"electrons_per_atom": 1.5, "centre_eV": -7.62, "lower_mark_eV": -13.5, "upper_mark_eV": -0.8}, "Sn 5p": {"electrons_per_atom": 1.9, "centre_eV": null, "lower_mark_eV": null, "upper_mark_eV": -3.2}, "Te 5s": {"electrons_per_atom": 2.0, "centre_eV": -12.05, "lower_mark_eV": -15.8, "upper_mark_eV": -3.0}, "Te 5p": {"electrons_per_atom": 3.1, "centre_eV": null, "lower_mark_eV": null, "upper_mark_eV": -2.5}, "S 3p": {"electrons_per_atom": 4.6, "centre_eV": -3.9, "lower_mark_eV": -6.8, "upper_mark_eV": -1.7}}, "states_at_the_fermi_level_per_eV_per_atom": 0.33, "mean_states_per_eV_per_atom_in_ranges_from_the_fermi_level": {"−1.5 to 0 eV": 0.19, "−0.3 to 0 eV": 0.26, "0 to 0.3 eV": 0.4, "0 to 1.5 eV": 0.4}, "shares_at_the_fermi_level_percent": {"S 3p": 53, "Sn 5s": 26, "Te 5p": 10, "Ag 4d": 2, "Sn 5p": 1, "the rest": 8}, "states_at_the_fermi_level_per_eV_per_atom_of_its_element": {"Ag 4d": 0.04, "Sn 5s": 0.62, "Sn 5p": 0.026, "Te 5s": 0.002, "Te 5p": 0.24, "S 3p": 0.31}}, "ground_state": {"method": "r²SCAN", "program": "our DFT code", "energy_above_hull_meV_per_atom": 122, "magnetic_order": "none"}, "notes_on_the_results": {"notes": ["Part of Sn 5p lies far down, among the s bands, which pull its lower mark down to −14.5 eV, and can pull its centre too, which comes out at −6.82 eV, so neither is given as a value.", "Part of Te 5p lies far down, among the s bands, which pull its lower mark down to −11.7 eV, and can pull its centre too, which comes out at −5.85 eV, so neither is given as a value.", "Within 1.5 eV of the Fermi level the density of states, per eV and atom and averaged over about 0.1 eV, is highest (0.65) at the lower end of that range. Within 1.5 eV of the Fermi level it is lowest (0.006) at −1.00 eV."]}, "run_times": {"this_property": ["Our DFT code, r²SCAN single point with density of states (14 atoms, 6×6×6 k-mesh, 11×11×11 k-mesh for the density of states): 39 s on 16 vCPUs (AMD EPYC)."]}}